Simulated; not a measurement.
{"formula": "PdSnSe", "space_group": "Pca2_1", "property": "plasma frequency and Fermi velocity", "method": {"name": "r²SCAN", "program": "The DFT code and BoltzTraP2 26.3.1", "known_error": "In our tests on 28 metals, its plasma frequencies missed the measured ones by 13% in the median and were mostly too high, most of all in the magnets Fe and FeSn, at 1.7 and 2.6 times the measured."}, "notes": ["BoltzTraP2 interpolated the bands from 2541 irreducible k-points. The sums over the Fermi surface are at 300 K, without spin–orbit coupling. The plasma frequency is Drude's, unscreened. All electrons are taken to have one mean free path λ, which isn't calculated. Correlations that make electrons heavier are left out."], "caution": "Some of these results are doubtful; see the notes after them.", "structure": {"cell": {"a": 6.337, "b": 6.347, "c": 6.303}, "sites": [["Pd", "4a", 0.0003, 0.2438, 0], ["Sn", "4a", 0.118, 0.6292, 0.1172], ["Se", "4a", 0.1255, 0.1298, 0.3757]], "relaxed_in": "r²SCAN", "starting_structure": "a calculated one from the Alexandria database"}, "values": {"plasma_frequency_eV": 0.61, "rms_fermi_velocity_1e5_m_per_s": 2.67, "resistivity_times_mean_free_path_1e-16_ohm_m2": 400, "lowest_plasma_frequency_eV": 0.57, "highest_plasma_frequency_eV": 0.63, "resistivity_times_mean_free_path_along_best_axis_1e-16_ohm_m2": 350, "resistivity_times_mean_free_path_along_worst_axis_1e-16_ohm_m2": 451}, "ground_state": {"method": "r²SCAN", "program": "dft", "energy_above_hull_meV_per_atom": 0, "magnetic_order": "none"}, "notes_on_the_results": {"notes": ["The plasma frequency is 0.63 eV along b, 0.62 along c and 0.57 along a, with a root mean square of 0.61. On their own k-mesh, these sums have 0.042 states per eV and atom at the Fermi level.", "The resistivity times λ is 350 × 10⁻¹⁶ Ω m² along b, 411 along c and 451 along a, with a harmonic mean of 400.", "In this method it has few carriers, whose number rests on a slight overlap of the bands, so these figures are only rough.", "The remaining notes are on the crystal's structure and ground state.", "The ground state's bands, in r²SCAN, touch or overlap only slightly, and that functional can close a real gap."]}, "run_times": {"this_property": ["r²SCAN single point with band energies, 10 runs (12 atoms, 200 k-points): from 20 s (bands at 66 k-points) to 86 s (bands at 1,270 k-points) on 16 vCPUs, summing to 7.7 min.", "BoltzTraP2, band interpolation and Boltzmann transport, 5 runs (12 atoms, 4 bands): from 2 s (66 irreducible k-points) to 31 s (2,541 irreducible k-points) on 4 vCPUs (Intel Xeon), summing to 42 s.", "Together these used 2.1 vCPU-hours."]}}